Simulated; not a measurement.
{"series": "Responses to fields and strains: AlN with n La on cation sites, in a cell of 48 formula units, with the dopants filling whole columns along c, stress-free", "what_changes": "the number n", "about": "These values are gathered from the members' own records, and the series may have further members that aren't given here. A pair of members is compared in the methods that have both. The methods disagree on it if two put it in opposite orders, each by more than any stated margin, and it's otherwise too close to tell if one is within that margin. Signs are counted likewise. A percentage is null where the mean size is within the margin. Agreement between methods doesn't show that they're right.", "quantities": [{"quantity": "the wurtzite phase's static permittivity along c", "methods_and_checks": ["DFT, for one domain at 0 K, from structures that the learned potential PET-MAD proposed. Each functional has its own relaxations. Against measurements, the static permittivity of stress-free cells in r²SCAN+rVV10 had errors of −35 to +15% (9 values) in AlN and its alloys."], "members": [{"member": "n = 0 (Al48N48)", "r²SCAN+rVV10": 9.15, "r²SCAN": 9.17, "PBEsol": 9.79, "LDA": 9.53, "HSE06": 9.15}, {"member": "n = 4 (Al44La4N48)", "r²SCAN+rVV10": 10.28, "r²SCAN": 10.33, "PBEsol": 11.02, "LDA": 10.75, "HSE06": 10.17}, {"member": "n = 8 (Al40La8N48)", "r²SCAN+rVV10": 11.98, "r²SCAN": 12.08, "PBEsol": 12.84, "LDA": 12.54, "HSE06": 11.77}, {"member": "n = 12 (Al36La12N48)", "r²SCAN+rVV10": 14.06, "r²SCAN": 14.16, "PBEsol": 15.09, "LDA": 14.83, "HSE06": 13.7}], "agreement": {"margin": 0.05, "all methods": {"on_each_member's_sign": {"agree": 4, "disagree": 0}, "on_each_pair's_order": {"agree": 6, "disagree": 0}}, "r²SCAN against r²SCAN+rVV10": {"on_each_member's_sign": {"agree": 4, "disagree": 0}, "on_each_pair's_order": {"agree": 6, "disagree": 0}, "mean_difference": 0.0675, "mean_absolute_difference_as_percent_of_the_mean_size": 0.6, "mean_absolute_difference_in_changes_between_members_as_percent_of_their_mean_size": 1.8}, "PBEsol against r²SCAN+rVV10": {"on_each_member's_sign": {"agree": 4, "disagree": 0}, "on_each_pair's_order": {"agree": 6, "disagree": 0}, "mean_difference": 0.817, "mean_absolute_difference_as_percent_of_the_mean_size": 7.2, "mean_absolute_difference_in_changes_between_members_as_percent_of_their_mean_size": 7.9}, "LDA against r²SCAN+rVV10": {"on_each_member's_sign": {"agree": 4, "disagree": 0}, "on_each_pair's_order": {"agree": 6, "disagree": 0}, "mean_difference": 0.545, "mean_absolute_difference_as_percent_of_the_mean_size": 4.8, "mean_absolute_difference_in_changes_between_members_as_percent_of_their_mean_size": 7.7}, "HSE06 against r²SCAN+rVV10": {"on_each_member's_sign": {"agree": 4, "disagree": 0}, "on_each_pair's_order": {"agree": 6, "disagree": 0}, "mean_difference": -0.17, "mean_absolute_difference_as_percent_of_the_mean_size": 1.5, "mean_absolute_difference_in_changes_between_members_as_percent_of_their_mean_size": 7.2}}}, {"quantity": "the wurtzite phase's e33, in C/m²", "methods_and_checks": ["DFT, for one domain at 0 K, from structures that the learned potential PET-MAD proposed. Each functional has its own relaxations. Against measurements, the constants e of stress-free cells in r²SCAN+rVV10 had errors of −13 to +24% (14 values) in AlN and its alloys."], "members": [{"member": "n = 0 (Al48N48)", "r²SCAN+rVV10": 1.51, "r²SCAN": 1.46, "PBEsol": 1.59, "LDA": 1.64, "HSE06": 1.53}, {"member": "n = 4 (Al44La4N48)", "r²SCAN+rVV10": 1.03, "r²SCAN": 0.99, "PBEsol": 1.14, "LDA": 1.18, "HSE06": 1.06}, {"member": "n = 8 (Al40La8N48)", "r²SCAN+rVV10": 0.9, "r²SCAN": 0.86, "PBEsol": 1.02, "LDA": 1.05, "HSE06": 0.93}, {"member": "n = 12 (Al36La12N48)", "r²SCAN+rVV10": 0.79, "r²SCAN": 0.75, "PBEsol": 0.93, "LDA": 0.96, "HSE06": 0.83}], "agreement": {"margin": 0.015, "all methods": {"on_each_member's_sign": {"agree": 4, "disagree": 0}, "on_each_pair's_order": {"agree": 6, "disagree": 0}}, "r²SCAN against r²SCAN+rVV10": {"on_each_member's_sign": {"agree": 4, "disagree": 0}, "on_each_pair's_order": {"agree": 6, "disagree": 0}, "mean_difference": -0.0425, "mean_absolute_difference_as_percent_of_the_mean_size": 4.0, "mean_absolute_difference_in_changes_between_members_as_percent_of_their_mean_size": 1.3}, "PBEsol against r²SCAN+rVV10": {"on_each_member's_sign": {"agree": 4, "disagree": 0}, "on_each_pair's_order": {"agree": 6, "disagree": 0}, "mean_difference": 0.112, "mean_absolute_difference_as_percent_of_the_mean_size": 10.6, "mean_absolute_difference_in_changes_between_members_as_percent_of_their_mean_size": 8.3}, "LDA against r²SCAN+rVV10": {"on_each_member's_sign": {"agree": 4, "disagree": 0}, "on_each_pair's_order": {"agree": 6, "disagree": 0}, "mean_difference": 0.15, "mean_absolute_difference_as_percent_of_the_mean_size": 14.2, "mean_absolute_difference_in_changes_between_members_as_percent_of_their_mean_size": 5.2}, "HSE06 against r²SCAN+rVV10": {"on_each_member's_sign": {"agree": 4, "disagree": 0}, "on_each_pair's_order": {"agree": 6, "disagree": 0}, "mean_difference": 0.03, "mean_absolute_difference_as_percent_of_the_mean_size": 2.8, "mean_absolute_difference_in_changes_between_members_as_percent_of_their_mean_size": 2.6}}}, {"quantity": "the wurtzite phase's d33 with its plane clamped, in pm/V", "methods_and_checks": ["DFT, for one domain at 0 K, from structures that the learned potential PET-MAD proposed. Each functional has its own relaxations. Against measurements, the constants d of stress-free cells in r²SCAN+rVV10 had errors of −22 to +28% (9 values) in AlN and its alloys."], "members": [{"member": "n = 0 (Al48N48)", "r²SCAN+rVV10": 3.92, "r²SCAN": 3.81, "PBEsol": 4.48, "LDA": 4.43, "HSE06": 4.02}, {"member": "n = 4 (Al44La4N48)", "r²SCAN+rVV10": 2.64, "r²SCAN": 2.55, "PBEsol": 3.16, "LDA": 3.11, "HSE06": 2.74}, {"member": "n = 8 (Al40La8N48)", "r²SCAN+rVV10": 2.46, "r²SCAN": 2.38, "PBEsol": 3.0, "LDA": 2.93, "HSE06": 2.55}, {"member": "n = 12 (Al36La12N48)", "r²SCAN+rVV10": 2.48, "r²SCAN": 2.37, "PBEsol": 3.14, "LDA": 3.08, "HSE06": 2.6}], "agreement": {"margin": 0.05, "all methods": {"on_each_member's_sign": {"agree": 4, "disagree": 0}, "on_each_pair's_order": {"agree": 4, "disagree": 0, "too_close_to_tell": 2}}, "r²SCAN against r²SCAN+rVV10": {"on_each_member's_sign": {"agree": 4, "disagree": 0}, "on_each_pair's_order": {"agree": 5, "disagree": 0, "too_close_to_tell": 1}, "mean_difference": -0.0975, "mean_absolute_difference_as_percent_of_the_mean_size": 3.4, "mean_absolute_difference_in_changes_between_members_as_percent_of_their_mean_size": 2.4}, "PBEsol against r²SCAN+rVV10": {"on_each_member's_sign": {"agree": 4, "disagree": 0}, "on_each_pair's_order": {"agree": 4, "disagree": 0, "too_close_to_tell": 2}, "mean_difference": 0.57, "mean_absolute_difference_as_percent_of_the_mean_size": 19.8, "mean_absolute_difference_in_changes_between_members_as_percent_of_their_mean_size": 9.7}, "LDA against r²SCAN+rVV10": {"on_each_member's_sign": {"agree": 4, "disagree": 0}, "on_each_pair's_order": {"agree": 4, "disagree": 0, "too_close_to_tell": 2}, "mean_difference": 0.512, "mean_absolute_difference_as_percent_of_the_mean_size": 17.8, "mean_absolute_difference_in_changes_between_members_as_percent_of_their_mean_size": 9.5}, "HSE06 against r²SCAN+rVV10": {"on_each_member's_sign": {"agree": 4, "disagree": 0}, "on_each_pair's_order": {"agree": 5, "disagree": 0, "too_close_to_tell": 1}, "mean_difference": 0.102, "mean_absolute_difference_as_percent_of_the_mean_size": 3.6, "mean_absolute_difference_in_changes_between_members_as_percent_of_their_mean_size": 2.0}}}, {"quantity": "the wurtzite phase's thickness coupling kt², in %", "methods_and_checks": ["DFT, for one domain at 0 K, from structures that the learned potential PET-MAD proposed. Each functional has its own relaxations. Against measurements, the coupling of stress-free cells in r²SCAN+rVV10 had errors of −4 to +94% (7 values) in AlN and its alloys."], "members": [{"member": "n = 0 (Al48N48)", "r²SCAN+rVV10": 6.8, "r²SCAN": 6.4, "PBEsol": 7.6, "LDA": 7.9, "HSE06": 7.1}, {"member": "n = 4 (Al44La4N48)", "r²SCAN+rVV10": 2.9, "r²SCAN": 2.7, "PBEsol": 3.6, "LDA": 3.7, "HSE06": 3.1}, {"member": "n = 8 (Al40La8N48)", "r²SCAN+rVV10": 2.0, "r²SCAN": 1.9, "PBEsol": 2.6, "LDA": 2.7, "HSE06": 2.2}, {"member": "n = 12 (Al36La12N48)", "r²SCAN+rVV10": 1.5, "r²SCAN": 1.4, "PBEsol": 2.1, "LDA": 2.2, "HSE06": 1.7}], "agreement": {"margin": 0.15, "all methods": {"on_each_member's_sign": {"agree": 4, "disagree": 0}, "on_each_pair's_order": {"agree": 6, "disagree": 0}}, "r²SCAN against r²SCAN+rVV10": {"on_each_member's_sign": {"agree": 4, "disagree": 0}, "on_each_pair's_order": {"agree": 6, "disagree": 0}, "mean_difference": -0.2, "mean_absolute_difference_as_percent_of_the_mean_size": 6.1, "mean_absolute_difference_in_changes_between_members_as_percent_of_their_mean_size": 6.0}, "PBEsol against r²SCAN+rVV10": {"on_each_member's_sign": {"agree": 4, "disagree": 0}, "on_each_pair's_order": {"agree": 6, "disagree": 0}, "mean_difference": 0.675, "mean_absolute_difference_as_percent_of_the_mean_size": 20.5, "mean_absolute_difference_in_changes_between_members_as_percent_of_their_mean_size": 4.2}, "LDA against r²SCAN+rVV10": {"on_each_member's_sign": {"agree": 4, "disagree": 0}, "on_each_pair's_order": {"agree": 6, "disagree": 0}, "mean_difference": 0.825, "mean_absolute_difference_as_percent_of_the_mean_size": 25.0, "mean_absolute_difference_in_changes_between_members_as_percent_of_their_mean_size": 7.7}, "HSE06 against r²SCAN+rVV10": {"on_each_member's_sign": {"agree": 4, "disagree": 0}, "on_each_pair's_order": {"agree": 6, "disagree": 0}, "mean_difference": 0.225, "mean_absolute_difference_as_percent_of_the_mean_size": 6.8, "mean_absolute_difference_in_changes_between_members_as_percent_of_their_mean_size": 1.8}}}, {"quantity": "the wurtzite phase's C33, in GPa", "methods_and_checks": ["DFT, for one domain at 0 K, from structures that the learned potential PET-MAD proposed. Each functional has its own relaxations. Against measurements, the stiffness of stress-free cells in r²SCAN+rVV10 had errors of −16 to +14% (19 values) in AlN and its alloys."], "members": [{"member": "n = 0 (Al48N48)", "r²SCAN+rVV10": 384.0, "r²SCAN": 384.0, "PBEsol": 354.0, "LDA": 371.0, "HSE06": 381.0}, {"member": "n = 4 (Al44La4N48)", "r²SCAN+rVV10": 392.0, "r²SCAN": 389.0, "PBEsol": 361.0, "LDA": 380.0, "HSE06": 388.0}, {"member": "n = 8 (Al40La8N48)", "r²SCAN+rVV10": 365.0, "r²SCAN": 361.0, "PBEsol": 340.0, "LDA": 359.0, "HSE06": 363.0}, {"member": "n = 12 (Al36La12N48)", "r²SCAN+rVV10": 319.0, "r²SCAN": 316.0, "PBEsol": 297.0, "LDA": 313.0, "HSE06": 317.0}], "agreement": {"margin": 1.5, "all methods": {"on_each_member's_sign": {"agree": 4, "disagree": 0}, "on_each_pair's_order": {"agree": 6, "disagree": 0}}, "r²SCAN against r²SCAN+rVV10": {"on_each_member's_sign": {"agree": 4, "disagree": 0}, "on_each_pair's_order": {"agree": 6, "disagree": 0}, "mean_difference": -2.5, "mean_absolute_difference_as_percent_of_the_mean_size": 0.7, "mean_absolute_difference_in_changes_between_members_as_percent_of_their_mean_size": 5.0}, "PBEsol against r²SCAN+rVV10": {"on_each_member's_sign": {"agree": 4, "disagree": 0}, "on_each_pair's_order": {"agree": 6, "disagree": 0}, "mean_difference": -27.0, "mean_absolute_difference_as_percent_of_the_mean_size": 7.4, "mean_absolute_difference_in_changes_between_members_as_percent_of_their_mean_size": 13.4}, "LDA against r²SCAN+rVV10": {"on_each_member's_sign": {"agree": 4, "disagree": 0}, "on_each_pair's_order": {"agree": 6, "disagree": 0}, "mean_difference": -9.25, "mean_absolute_difference_as_percent_of_the_mean_size": 2.5, "mean_absolute_difference_in_changes_between_members_as_percent_of_their_mean_size": 11.3}, "HSE06 against r²SCAN+rVV10": {"on_each_member's_sign": {"agree": 4, "disagree": 0}, "on_each_pair's_order": {"agree": 6, "disagree": 0}, "mean_difference": -2.75, "mean_absolute_difference_as_percent_of_the_mean_size": 0.8, "mean_absolute_difference_in_changes_between_members_as_percent_of_their_mean_size": 2.9}}}]}